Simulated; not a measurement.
{"formula": "Nb6RuPd", "space_group": "Pm-3", "property": "surface energy and work function", "of": {"face": "(1 1 0)", "terminations": ["RuPd, with 2 Nb at 0.91 Å beneath it as cut", "2 Nb, with 2 Nb at 0.91 Å and 2 Nb at 1.82 Å beneath it as cut"]}, "method": {"name": "r²SCAN on a slab", "program": "dft", "known_error": "In our r²SCAN tests, work functions were 0.2 eV too low on average and up to 0.7 (37 faces of 16 crystals), and five elements' mean surface energies within 21% of measurement; compounds' are untested."}, "notes": ["The surface stress is rough: in our test on one face of a metal, it went from 0.8 to 1.9 N/m with the mesh and the thickness.", "The cut breaks 26.6 Nb–Nb (2.55 to 3.16 Å), 15.9 Nb–Pd (2.89 Å) and 15.9 Nb–Ru (2.88 Å) bonds per nm², for the two new faces together.", "The slab's two sides differ, so its energy and stress are their means, and any pair of numbers is in the order of the terminations.", "The slab is bare and stoichiometric. A learned potential (PET-OMat) chose its cut and starting positions, from which r²SCAN relaxed it, with its middle held. A reconstruction may have been missed, and no other thickness was tried."], "structure": {"cell": {"a": 5.159}, "sites": [["Nb", "6f", 0.2471, 0, 0.5], ["Ru", "1a", 0, 0, 0], ["Pd", "1b", 0.5, 0.5, 0.5]], "relaxed_in": "r²SCAN", "starting_structure": "a calculated one, made by putting other elements into a structure from the Materials Project or the Crystallography Open Database and relaxing it with the learned potential PET-OMat", "slab": {"atoms": 24, "thickness_A": 10.9, "surface_cell": {"a": 5.16, "b": 7.3, "gamma": 90.0}}}, "values": {"mean_surface_energy_J_per_m2": 2.72, "work_function_eV": [4.29, 3.78], "mean_tensile_surface_stress_averaged_over_directions_N_per_m": 2.1, "outer_atoms_move_out_from_slab_middle_A": [{"Pd": -0.19, "Ru": -0.34}, {"Nb": {"least": -0.35, "greatest": -0.2}}]}, "ground_state": {"method": "r²SCAN", "program": "dft", "energy_above_hull_meV_per_atom": 15, "magnetic_order": "none"}, "notes_on_the_results": {"notes": ["Another cut of this face gives 2.77 J/m²."]}, "run_times": {"this_property": ["The learned potential PET-OMat, first guess at the structure, which DFT may not use (8 atoms): 10 s on 4 vCPUs (AMD EPYC).", "The learned potential PET-OMat, screening and relaxations of candidate slabs, 3 runs (at most 112 atoms): from 46 s (1 face) to 2.1 min (9 faces) on 16 vCPUs (AMD EPYC), summing to 3.7 min.", "r²SCAN relaxation in a fixed cell (24 atoms, 49 k-points, cell with vacuum, 6 steps): 2.0 min on 4 vCPUs (Intel Xeon 6975P-C).", "r²SCAN relaxation in a fixed cell, 4 runs (cell with vacuum): from 57 s (32 atoms, 25 k-points, 6 steps) to 2.0 min (48 atoms, 28 k-points, 7 steps) on 16 vCPUs, summing to 5.9 min.", "r²SCAN relaxation in a fixed cell (64 atoms, 15 k-points, cell with vacuum, 7 steps): 8 s on one H100 GPU.", "r²SCAN single point, 9 runs: from 42 s (8 atoms, 1,573 k-points) to 12 min (48 atoms, 66 k-points, cell with vacuum) on 4 vCPUs, summing to 31 min.", "r²SCAN single point, 3 runs (cell with vacuum): from 41 s (32 atoms, 64 k-points) to 3.2 min (64 atoms, 40 k-points) on 16 vCPUs, summing to 4.7 min.", "Together these used 6.0 vCPU-hours and 8 s of an H100.", "These runs were for 6 cuts of its faces together."]}}